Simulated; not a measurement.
{"formula": "Na3SbS4", "space_group": "P-42_1c", "property": "the optical frequencies, with the atoms that move in each", "method": {"name": "lattice dynamics at Γ, starting from the crystal as relaxed in PBE+D3", "program": "our DFT code", "run_in": "PBE+D3", "as_run": ["Our DFT code calculated the vibrations at Γ by perturbation theory in PBE+D3, for the relaxed crystal."], "in_general": "The harmonic frequencies at the zone centre of the primitive cell are calculated in the ground state's own method and magnetic order, for a metal or an insulator. They leave out the longitudinal shift, anharmonicity and the rest of the zone, so they can't show that a crystal is stable. Against 15 or more crystals' measurements, r²SCAN's and HSE06's highest frequency was typically 2 or 3% off, more if soft. Our DFT code gives the force constants, or VASP the forces on displaced atoms, from which our own scripts take them. The scripts impose the crystal's symmetry and the acoustic sum rule, and find the modes."}, "notes": ["Our DFT code calculated the vibrations at Γ by perturbation theory in PBE+D3, for the relaxed crystal."], "values": {"lowest_optical_vibration_at_Γ_in_cm⁻¹": 29, "highest_vibration_at_Γ_without_the_longitudinal_shift_in_cm⁻¹": 381}, "structure": {"cell": {"a": 7.033, "c": 7.137}, "sites": [["Na", "2a", 0, 0, 0], ["Na", "4d", 0, 0.5, 0.0545], ["Sb", "2b", 0, 0, 0.5], ["S", "8e", 0.1781, 0.2099, 0.3113]], "relaxed_in": "PBE+D3", "starting_structure": "a measured one from the Crystallography Open Database"}, "notes_on_the_results": {"notes": ["Optical vibrations at Γ in cm⁻¹, each with the element that has the largest share of its kinetic energy: 29 (×2, 61% Na), 60 (74% Na), 72 (×2, 72% Na), 81 (×2, 50% Sb), 81 (60% Sb), 81 (82% Na), 114 (×2, 64% S), 116 (56% S), 119 (×2, 61% S), 129 (75% S), 135 (×2, 73% Na), 137 (72% Na), 152 (41% Na), 154 (×2, 57% Na), 159 (×2, 52% Na), 159 (59% S), 160 (98% S), 170 (59% Na), 174 (54% S), 175 (75% S), 183 (85% S), 188 (×2, 88% Na), 193 (66% S), 194 (87% S), 201 (×2, 50% S), 208 (×2, 66% S), 348 (100% S), 352 (100% S), 370 (78% S), 371 (×2, 78% S), 380 (72% S), 381 (×2, 72% S). In a polar crystal these are the transverse frequencies.", "Each element's frequency in cm⁻¹, if one of its atoms moved in every primitive cell, all in step, with the other atoms held, as a root mean square over sites and directions: Na 142, Sb 203 and S 230. The root mean square of all the frequencies at Γ, with the three acoustic ones as zero, is 198 cm⁻¹."]}, "run_times": {"this_calculation": ["Our DFT code, PBE+D3 DFPT Γ-point phonons with their ground state (16 atoms, 48 k-points): 1.7 min on 16 vCPUs (Intel Xeon)."]}}